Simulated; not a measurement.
{"formula": "MnPdAs", "space_group": "P2_1/m", "property": "orbital make-up of the electronic states", "method": {"name": "r²SCAN, with Löwdin's projections of the states", "program": "our DFT code", "known_error": "In our tests on 61 crystals, our DFT code and VASP agreed within 0.05 eV on a centre and 1 point on a share nine times in ten, but another choice of orbitals often changes a share by 10 to 60% of itself, and typically moves a centre by 0.1 eV, or by 0.3 for an early metal's d and 0.7 for a metal's p."}, "notes": ["Our DFT code projects the states on free atoms' orbitals, made orthogonal by Löwdin's method, and our own script averages over energy, so counts and shares are approximate.", "A shell's centre is the mean energy of the middle 80% of its filled states, over all its element's atoms, and its marks are the means around their 10% and 90% points. Its count includes its share of the bonds, so a formally empty shell has one too.", "Energies are from the Fermi level, and states are counted down to −12 eV, or −17 for As 4s and As 4p. A shell may have gaps between its marks, so its centre is a mean and needn't be a level. Weight in a distant band can pull a mark far out, and the centre too.", "Densities of states are of both spins, and are converged to about 5%, except beside narrow peaks and in dips. Those at the Fermi level are averaged over about 0.1 eV, so beside a steep edge they take in its tail.", "The rest of the states lies in shells that aren't named, such as most elements' outer s, or in no orbital, as between the atoms. Most metals' empty p shells aren't projected on, so their neighbours' counts and shares take in part of that weight.", "The remaining notes are on the crystal's structure and ground state.", "r²SCAN can give a metal moments that are too large, or that the real one lacks, and can choose the wrong order.", "r²SCAN's large moments on Mn made several metals' volumes over 5% too large in our tests."], "caution": "The crystal's structure or ground state is in some doubt; see the notes after the results.", "values": {"filled_shells": {"Mn 3d": {"electrons_per_atom": 5.6, "centre_eV": -3.24, "lower_mark_eV": -5.1, "upper_mark_eV": -1.3}, "Pd 4d": {"electrons_per_atom": 9.3, "centre_eV": -3.15, "lower_mark_eV": -5.1, "upper_mark_eV": -1.5}, "As 4s": {"electrons_per_atom": 1.7, "centre_eV": -11.44, "lower_mark_eV": -12.6, "upper_mark_eV": -4.0}, "As 4p": {"electrons_per_atom": 3.8, "centre_eV": -4.08, "lower_mark_eV": -6.3, "upper_mark_eV": -0.8}}, "states_at_the_fermi_level_per_eV_per_atom": 0.47, "mean_states_per_eV_per_atom_in_ranges_from_the_fermi_level": {"−1.5 to 0 eV": 0.57, "−0.3 to 0 eV": 0.47, "0 to 0.3 eV": 0.44, "0 to 1.5 eV": 0.56}, "shares_at_the_fermi_level_percent": {"Mn 3d": 35, "As 4p": 28, "Pd 4d": 24, "As 4s": 3, "the rest": 10}, "states_at_the_fermi_level_per_eV_per_atom_of_its_element": {"Mn 3d": 0.49, "Pd 4d": 0.34, "As 4s": 0.046, "As 4p": 0.39}}, "structure": {"cell": {"a": 4.045, "b": 3.781, "c": 6.234, "beta": 99.71}, "sites": [["Mn", "2e", 0.2449, 0.25, 0.498], ["Pd", "2e", 0.6936, 0.25, 0.1812], ["As", "2e", 0.7905, 0.25, 0.781]], "relaxed_in": "r²SCAN", "starting_structure": "a calculated one from the Alexandria database"}, "ground_state": {"method": "r²SCAN", "program": "our DFT code", "energy_above_hull_meV_per_atom": 111, "magnetic_order": "antiferromagnetic"}, "notes_on_the_results": {"notes": ["Within 1.5 eV of the Fermi level the density of states, per eV and atom and averaged over about 0.1 eV, is highest (0.75) at the upper end of that range. Within 1.5 eV of the Fermi level it is lowest (0.43) at +0.20 eV.", "The remaining notes are on the crystal's structure and ground state.", "The crystal's relaxation began in space group P4/nmm with 6 atoms in the primitive cell, and didn't keep that symmetry.", "Another structure of this formula, one from the Materials Project in space group P-62m, lies 80 meV per atom below the crystal.", "Against the structure on which the magnetic orders were first compared, the lowest one's relaxation strains the crystal by up to 10.8% and shifts atoms by up to 0.25 Å."]}, "run_times": {"this_property": ["Our DFT code, r²SCAN single point with density of states (24 atoms, 135 k-points, 918-point k-mesh for the density of states, spin-polarised): 1.8 min on 16 vCPUs (AMD EPYC)."]}}